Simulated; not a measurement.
{"formula": "CaCd", "space_group": "Pm-3m", "property": "orbital make-up of the electronic states", "method": {"name": "r²SCAN, with Löwdin's projections of the states", "program": "our DFT code", "known_error": "In our tests on 61 crystals, our DFT code and VASP agreed within 0.05 eV on a centre and 1 point on a share nine times in ten, but another choice of orbitals often changes a share by 10 to 60% of itself, and typically moves a centre by 0.1 eV, or by 0.3 for an early metal's d and 0.7 for a metal's p."}, "notes": ["Our DFT code projects the states on free atoms' orbitals, made orthogonal by Löwdin's method, and our own script averages over energy, so counts and shares are approximate.", "A shell's centre is the mean energy of the middle 80% of its filled states, over all its element's atoms, and its marks are the means around their 10% and 90% points. Its count includes its share of the bonds, so a formally empty shell has one too.", "In our tests against measurement (in arXiv:1505.05245 and arXiv:2007.11150), r²SCAN put the d states of Zn and Cd 1.6 to 3.2 eV too high.", "Energies are from the Fermi level, and states are counted down to −17 eV. A shell may have gaps between its marks, so its centre is a mean and needn't be a level. Weight in a distant band can pull a mark far out, and the centre too.", "Densities of states are of both spins, and are converged to about 5%, except beside narrow peaks and in dips. Those at the Fermi level are averaged over about 0.1 eV, so beside a steep edge they take in its tail.", "The empty d shell of Ca is projected on for the shares, and not for the counts.", "The d shell of Ca is wide enough to take in part of the neighbours' states, so its weight at the Fermi level can be too high."], "caution": "Some of these results are doubtful; see the notes after them.", "values": {"filled_shells": {"Cd 4d": {"electrons_per_atom": 10.0, "centre_eV": -8.92, "lower_mark_eV": -9.0, "upper_mark_eV": -8.8}}, "states_at_the_fermi_level_per_eV_per_atom": 0.59, "mean_states_per_eV_per_atom_in_ranges_from_the_fermi_level": {"−1.5 to 0 eV": 0.56, "−0.3 to 0 eV": 0.64, "0 to 0.3 eV": 0.56, "0 to 1.5 eV": 0.5}, "shares_at_the_fermi_level_percent": {"Ca 3d": 51, "Cd 4d": 1, "the rest": 48}, "states_at_the_fermi_level_per_eV_per_atom_of_its_element": {"Ca 3d": 0.61, "Cd 4d": 0.006}}, "structure": {"cell": {"a": 3.818}, "sites": [["Ca", "1a", 0, 0, 0], ["Cd", "1b", 0.5, 0.5, 0.5]], "relaxed_in": "r²SCAN", "starting_structure": "a calculated one from the Materials Project"}, "ground_state": {"method": "r²SCAN", "program": "our DFT code", "energy_above_hull_meV_per_atom": 0, "magnetic_order": "none"}, "notes_on_the_results": {"notes": ["Within 1.5 eV of the Fermi level the density of states, per eV and atom and averaged over about 0.1 eV, is highest (0.98) at −0.55 eV. It stays above half of that from −0.83 to +0.62 eV. Within 1.5 eV of the Fermi level it is lowest (0.27) at the lower end of that range.", "The rest of the states lies in shells that aren't named, such as most elements' outer s, or in no orbital, as between the atoms. At the Fermi level it is so large that the named shells are a poor description. Most metals' empty p shells aren't projected on, so their neighbours' counts and shares take in part of that weight.", "The remaining notes are on the crystal's structure and ground state.", "Learned potentials relaxed some other structures of this formula and put them higher, and DFT didn't calculate them, so one may still be lower."]}, "run_times": {"this_property": ["Our DFT code, r²SCAN single point with density of states, 2 runs (2 atoms, 9×9×9 k-mesh, 17×17×17 k-mesh for the density of states): 5 s each on 4 vCPUs (AMD EPYC).", "Of these, the runs added for the analysis of the shells (methods run: r²SCAN) used 20 vCPU-seconds.", "Of these, the runs added for the analysis of the Fermi level (methods run: r²SCAN) used 20 vCPU-seconds.", "A calculation may also rest on runs that weren't added for it."]}}